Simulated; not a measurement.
{"formula": "Nb2VB2", "space_group": "P4/mbm", "property": "electric field gradients and quadrupole couplings", "method": {"name": "r²SCAN", "program": "dft", "known_error": "In our tests on 74 crystals, 83 quadrupole couplings of various elements lay typically 10% from the measured ones, and within 25% four times in five, though small ones can be far off."}, "notes": ["The gradients are for atoms at rest. Vzz is the tensor's principal value of largest size. A coupling is the size of eQVzz/h, for the isotope's tabulated quadrupole moment Q (Stone, IAEA, INDC(NDS)-0833, 2021)."], "caution": "Some of these results are doubtful; see the notes after them.", "values": {"sites": {"Nb": {"Vzz_1e21_V_per_m2": -1.91, "asymmetry": 0.22, "isotope": "93Nb", "quadrupole_coupling_size_MHz": 14.8, "highest_NQR_line_MHz": 2.46}, "V": {"Vzz_1e21_V_per_m2": 1.28, "asymmetry": 0.0, "isotope": "51V", "quadrupole_coupling_size_MHz": 1.61, "highest_NQR_line_MHz": 0.345}, "B": {"Vzz_1e21_V_per_m2": -0.04}}}, "structure": {"cell": {"a": 6.014, "c": 3.25}, "sites": [["Nb", "4g", 0.1807, 0.6807, 0], ["V", "2b", 0, 0, 0.5], ["B", "4h", 0.3916, 0.8916, 0.5]], "relaxed_in": "r²SCAN", "starting_structure": "a calculated one from the Open Quantum Materials Database"}, "ground_state": {"method": "r²SCAN", "program": "dft", "energy_above_hull_meV_per_atom": 0, "magnetic_order": "none"}, "notes_on_the_results": {"notes": ["By Löwdin's projections, B's p orbital along the axis of Vzz holds 0.93 electrons, and the two across it 0.89 each on average. These counts move charge from anions to cations, so they compare only between sites with like neighbours, and to about 0.03 electron. In our tests an imbalance of under 0.2 electron followed the gradient poorly.", "At Nb and V, a coarser mesh of k-points may change the gradient by up to a quarter, or by 0.04 × 10²¹ V/m² where it is small.", "At B the asymmetry comes out as 0.16, with Vzz at right angles to c, and 11B's coupling and highest NQR line as 0.038 and 0.019 MHz. Only Vzz is given as a value, and it shows only that the gradient is near zero, since in a metal so small a one may be mostly the k-mesh's noise."]}, "run_times": {"this_property": ["r²SCAN single point with electric field gradients (10 atoms, 3,328 k-points): 13 s on 16 vCPUs (AMD EPYC).", "r²SCAN single point with electric field gradients (10 atoms, 1,620 k-points): 22 s on 4 vCPUs (AMD EPYC).", "r²SCAN single point (10 atoms, 704 k-points): 18 s on 4 vCPUs (AMD EPYC).", "Together these used 6.1 vCPU-minutes."]}}